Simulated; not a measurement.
{"material": "amorphous SiO₂/largely crystalline HfO₂ with an oxide layer of 50% Hg and 50% Zr", "family": "dipole layers between amorphous silica and largely crystalline hafnia", "design": {"dopant": "Zr", "codopant": "Hg", "share": 50}, "added_cations_1e14_per_cm2": {"Hg": 3.63, "Zr": 3.63}, "method": "Learned potentials made this structure. NEP89 quenched the two films, and PET-MAD relaxed them, and then, with every mass set to 25 u, melted the middle of the stack at 5000 K, held it at 3200 K for 4.5 ps, cooled it to 1400 K in 9 ps and then to 100 K, and relaxed it. r²SCAN at 500 eV (PAW, Γ point, dipole correction) then relaxed it for up to 12 steps, towards 0.12 eV/Å. Atoms tagged 0 stayed where the potentials put them, and those tagged 2 moved as one body. The undoped stacks' and crystalline oxides' values were calculated beforehand in the DFT code, with the same PAW files. A threshold shift is the vacuum step of a blank, which is the same stack with a layer of HfO₂, less this stack's.", "check_against_measurements": "This method missed its check: for six elements, differences between mean shifts were 0.32 V off, where 0.25 was allowed and predicting no change gives 0.44. That supports a large change's direction, and not its size. The other quantities are unchecked. No measured shift was compared for Hg. No measured shift was compared for Zr.", "limits": "There is no silicon channel, gate metal or fixed charge, and the layer was put at the interface by hand. The potentials have no explicit long-range electrostatics. PET-MAD's energies favour large dipoles more than r²SCAN's do, so it probably exaggerates differences between layers. The slab's free faces can set its gap. The melt's height is fixed by an assumed volume for each oxide, which the added thickness mostly repeats.", "note": "This is one small glass. Its step scatters from glass to glass by 0.6 to 1.2 V, depending on the layer, so only the mean of many is a prediction. A state's shares are as the DFT code divides it among the atoms, and another division would give other shares.", "zero_of_the_shifts": "The blank only adds HfO₂ to HfO₂, which should shift nothing, yet its vacuum step lies 0.26 ± 0.05 V from that of the stack with no layer, for an unknown cause. So the zero of these shifts is unsure by about that much, and those from the blank were mostly more negative than the measured ones.", "r2SCAN": {"vacuum_step_hafnia_less_silica_eV": -1.422, "slab_gap_eV": 3.049, "highest_filled_state_shares": {"Si": 0.0, "O": 0.92, "Hf": 0.05, "Zr": 0.0, "Hg": 0.02}, "lowest_empty_state_shares": {"Si": 0.01, "O": 0.48, "Hf": 0.07, "Zr": 0.03, "Hg": 0.41}, "threshold_shift_V": -0.511, "largest_force_left_eV_per_angstrom": 0.142, "dopants": {"Hg": {"effective_coordination_number": 2.71, "oxygen_bond_angstrom": 2.079, "share_of_its_oxygens_on_Si": 0.23, "share_of_its_oxygens_on_Hf": 0.62}, "Zr": {"effective_coordination_number": 5.23, "oxygen_bond_angstrom": 2.08, "share_of_its_oxygens_on_Si": 0.17, "share_of_its_oxygens_on_Hf": 0.67}}, "Si_O_Si_bridges": 45, "oxygens_on_one_Si": 6, "O_O_bonds": 0}, "structure_from_the_learned_potentials": {"cell_angstrom": [10.5, 10.5, 29.0], "elements": "Si O O O O Si Si O O O Si O Si O O Si Si O Si Si O O O O O O O Si O O Si O O O O O O O Si O Si Si O O Si O Si O O O O Si O O O O Si O O O Si O O Si O O Si O O Si Si Si O Hf Hf O O O O O O O O Hf O Hf O O O O O Hf O Hf O Hf O O O O O Hf Hf O O Hf Hf O O O O O Hf Hf O O O O Hf Hf O O O O Hf Hf O O O O Hf Hf O O Hf Hf O Hf Hf O O O Hf O Zr O O Zr O Zr O Zr O Hg O Hg O O O Hg Hg O O O", "tags": "00000101101101110010101010110010110000110110010101101101111000011010010022122212111111222121212112212111221211122211112212211211122222211221221111111111111111111111", "positions_angstrom": [[2.89, 8.423, 5.656], [7.888, 6.806, 6.004], [8.286, 2.009, 6.982], [9.665, 8.575, 5.508], [4.387, 8.602, 5.08], [9.081, 3.063, 11.442], [6.776, 9.222, 8.537], [4.17, 3.578, 9.522], [10.04, 5.555, 14.866], [8.072, 8.752, 7.673], [0.323, 9.692, 12.008], [0.28, 5.655, 10.21], [1.938, 3.24, 6.723], [7.209, 10.467, 9.515], [8.729, 6.328, 12.802], [9.212, 5.592, 9.776], [1.843, 8.073, 8.197], [3.144, 2.26, 6.243], [8.473, 7.549, 11.824], [1.388, 6.0, 6.197], [8.194, 1.708, 11.452], [4.971, 0.527, 5.49], [0.113, 0.389, 13.053], [1.742, 9.541, 5.298], [8.565, 4.256, 10.45], [8.966, 5.626, 8.192], [8.576, 6.98, 10.318], [8.868, 5.08, 13.785], [0.643, 9.047, 7.656], [0.4, 2.81, 6.418], [0.553, 1.313, 9.93], [2.182, 4.626, 5.96], [4.328, 8.446, 11.445], [9.245, 3.727, 12.928], [7.006, 9.18, 5.245], [5.868, 2.868, 5.935], [1.496, 6.551, 7.729], [10.315, 5.756, 5.9], [2.77, 8.137, 11.101], [6.121, 8.078, 9.495], [8.16, 8.385, 6.079], [6.92, 0.909, 10.839], [5.958, 2.11, 10.398], [10.125, 0.452, 6.028], [8.85, 5.644, 6.568], [2.167, 1.625, 9.943], [0.329, 9.528, 6.118], [2.232, 8.557, 9.656], [4.987, 1.571, 7.994], [10.475, 2.527, 10.835], [2.682, 6.53, 11.042], [9.874, 1.693, 7.0], [0.29, 10.35, 10.541], [6.154, 0.064, 11.927], [2.157, 7.042, 5.22], [6.969, 8.125, 12.012], [5.746, 7.679, 11.006], [2.167, 4.042, 11.019], [1.742, 8.823, 12.181], [5.635, 9.435, 7.41], [4.702, 1.822, 6.401], [6.578, 3.609, 8.296], [3.113, 8.473, 7.273], [1.47, 5.472, 11.287], [3.662, 0.515, 18.139], [1.97, 3.516, 8.307], [2.629, 3.183, 9.732], [10.328, 1.296, 8.484], [8.047, 4.34, 6.104], [5.442, 2.736, 9.044], [7.188, 3.207, 6.826], [5.518, 9.542, 5.797], [3.506, 1.84, 22.092], [0.006, 0.369, 23.485], [1.662, 7.049, 18.525], [7.002, 1.839, 22.097], [5.251, 4.326, 23.862], [5.257, 6.768, 23.913], [5.15, 8.388, 20.118], [5.258, 9.576, 23.858], [7.454, 4.925, 14.534], [1.56, 6.221, 16.497], [8.751, 8.461, 20.281], [3.544, 9.711, 19.805], [1.803, 3.696, 15.897], [10.448, 4.424, 19.844], [0.003, 4.367, 21.905], [0.0, 7.09, 22.1], [0.011, 9.618, 21.901], [2.072, 8.554, 15.13], [1.758, 9.573, 23.856], [5.37, 6.994, 18.364], [3.503, 4.368, 21.906], [3.46, 4.495, 19.818], [0.004, 1.842, 22.099], [7.087, 4.482, 19.796], [1.857, 8.383, 20.163], [3.504, 7.088, 22.102], [8.752, 4.327, 23.861], [3.418, 5.824, 18.218], [7.008, 7.086, 22.094], [1.794, 1.754, 18.381], [8.755, 7.166, 18.755], [3.516, 3.194, 18.186], [1.758, 1.515, 23.908], [3.507, 0.369, 23.483], [5.233, 1.847, 18.651], [8.75, 6.771, 23.92], [7.294, 5.798, 18.075], [7.034, 8.298, 18.317], [8.751, 3.246, 20.22], [3.51, 9.613, 21.902], [7.004, 5.62, 23.489], [8.752, 2.957, 22.387], [5.204, 3.17, 20.27], [3.414, 8.388, 18.004], [0.404, 3.279, 18.202], [1.661, 5.674, 19.978], [7.003, 0.371, 23.488], [8.754, 8.206, 22.385], [8.727, 0.387, 19.805], [1.752, 4.323, 23.861], [8.758, 9.58, 23.853], [5.339, 5.661, 19.839], [0.119, 4.493, 16.562], [1.753, 8.204, 22.385], [10.288, 5.778, 18.173], [0.164, 0.619, 18.047], [5.233, 0.464, 20.145], [5.252, 1.52, 23.915], [5.253, 2.959, 22.387], [5.257, 8.205, 22.386], [1.748, 6.765, 23.914], [7.004, 9.616, 21.904], [10.499, 5.619, 23.49], [6.995, 9.865, 19.712], [1.818, 3.141, 20.241], [1.755, 2.957, 22.385], [3.501, 5.618, 23.492], [8.75, 5.756, 20.167], [8.752, 1.519, 23.914], [7.005, 4.364, 21.906], [10.47, 9.896, 19.7], [6.614, 3.33, 18.162], [3.547, 4.649, 16.379], [1.056, 5.794, 12.793], [1.809, 0.436, 19.929], [1.538, 6.701, 14.559], [9.59, 8.659, 12.154], [3.236, 9.675, 16.368], [5.574, 6.078, 11.221], [6.768, 4.506, 16.375], [8.781, 3.611, 16.502], [1.086, 0.815, 14.686], [6.713, 0.634, 18.086], [8.694, 1.793, 17.856], [2.206, 0.964, 16.3], [3.331, 5.739, 14.512], [5.087, 3.513, 15.892], [4.577, 5.736, 12.916], [5.624, 10.222, 13.751], [5.298, 6.036, 16.557], [4.935, 9.763, 15.522], [10.472, 8.312, 18.323]]}, "structure_after_r2SCAN": {"cell_angstrom": [10.5, 10.5, 29.0], "elements": "Si O O O O Si Si O O O Si O Si O O Si Si O Si Si O O O O O O O Si O O Si O O O O O O O Si O Si Si O O Si O Si O O O O Si O O O O Si O O O Si O O Si O O Si O O Si Si Si O Hf Hf O O O O O O O O Hf O Hf O O O O O Hf O Hf O Hf O O O O O Hf Hf O O Hf Hf O O O O O Hf Hf O O O O Hf Hf O O O O Hf Hf O O O O Hf Hf O O Hf Hf O Hf Hf O O O Hf O Zr O O Zr O Zr O Zr O Hg O Hg O O O Hg Hg O O O", "tags": "00000101101101110010101010110010110000110110010101101101111000011010010022122212111111222121212112212111221211122211112212211211122222211221221111111111111111111111", "positions_angstrom": [[2.89, 8.423, 5.656], [7.888, 6.806, 6.004], [8.286, 2.009, 6.982], [9.665, 8.575, 5.508], [4.387, 8.602, 5.08], [9.106, 2.83, 11.357], [6.776, 9.222, 8.537], [4.18, 3.518, 9.526], [10.104, 4.746, 14.972], [8.072, 8.752, 7.673], [0.288, 9.492, 11.962], [0.293, 5.506, 10.141], [1.938, 3.24, 6.723], [7.167, 10.455, 9.504], [8.662, 6.207, 13.244], [9.218, 5.365, 9.755], [1.843, 8.073, 8.197], [3.144, 2.26, 6.243], [8.456, 7.251, 12.026], [1.388, 6.0, 6.197], [8.221, 1.489, 11.43], [4.971, 0.527, 5.49], [0.047, 0.135, 13.067], [1.742, 9.541, 5.298], [8.664, 3.911, 10.22], [8.966, 5.626, 8.192], [8.466, 6.52, 10.589], [8.846, 4.718, 13.891], [0.643, 9.047, 7.656], [0.4, 2.81, 6.418], [0.586, 1.163, 9.91], [2.182, 4.626, 5.96], [4.343, 8.279, 11.451], [9.143, 3.579, 12.777], [7.006, 9.18, 5.245], [5.868, 2.868, 5.935], [1.496, 6.551, 7.729], [10.315, 5.756, 5.9], [2.771, 8.001, 11.151], [6.194, 8.047, 9.538], [8.16, 8.385, 6.079], [6.87, 0.813, 10.866], [5.986, 2.078, 10.42], [10.125, 0.452, 6.028], [8.85, 5.644, 6.568], [2.198, 1.497, 9.842], [0.329, 9.528, 6.118], [2.258, 8.393, 9.685], [4.987, 1.571, 7.994], [10.56, 2.304, 10.923], [2.597, 6.404, 11.216], [9.874, 1.693, 7.0], [0.28, 10.192, 10.5], [6.077, 0.006, 11.961], [2.157, 7.042, 5.22], [6.963, 7.918, 12.102], [5.772, 7.529, 11.014], [2.188, 3.894, 10.99], [1.771, 8.781, 12.168], [5.635, 9.435, 7.41], [4.702, 1.822, 6.401], [6.578, 3.609, 8.296], [3.113, 8.473, 7.273], [1.422, 5.278, 11.268], [3.702, -0.822, 18.115], [1.97, 3.516, 8.307], [2.648, 3.068, 9.688], [10.328, 1.296, 8.484], [8.047, 4.34, 6.104], [5.474, 2.707, 9.058], [7.188, 3.207, 6.826], [5.518, 9.542, 5.797], [3.577, 0.276, 22.004], [0.076, -1.194, 23.397], [1.74, 5.632, 18.483], [7.073, 0.276, 22.009], [5.322, 2.763, 23.774], [5.328, 5.204, 23.825], [5.196, 6.877, 20.054], [5.329, 8.013, 23.77], [7.508, 4.318, 14.684], [1.759, 4.9, 16.481], [8.819, 6.943, 20.21], [3.602, 8.254, 19.725], [1.828, 2.524, 15.557], [10.506, 2.979, 19.73], [0.074, 2.804, 21.817], [0.071, 5.527, 22.012], [0.082, 8.055, 21.813], [2.13, 7.452, 15.079], [1.829, 8.01, 23.768], [5.437, 5.564, 18.364], [3.574, 2.804, 21.818], [3.544, 3.061, 19.726], [0.075, 0.278, 22.011], [7.169, 2.999, 19.698], [1.965, 6.875, 20.114], [3.575, 5.525, 22.014], [8.823, 2.763, 23.772], [3.518, 4.477, 18.226], [7.079, 5.523, 22.006], [1.84, 0.375, 18.386], [8.822, 5.743, 18.649], [3.597, 1.844, 18.046], [1.829, -0.048, 23.82], [3.578, -1.194, 23.395], [5.319, 0.416, 18.563], [8.821, 5.208, 23.832], [7.316, 4.393, 18.015], [7.104, 6.888, 18.244], [8.837, 1.748, 20.072], [3.581, 8.05, 21.814], [7.075, 4.057, 23.401], [8.823, 1.393, 22.299], [5.295, 1.662, 20.173], [3.484, 7.076, 17.894], [0.556, 1.98, 17.995], [1.719, 4.178, 19.894], [7.074, -1.192, 23.4], [8.824, 6.643, 22.297], [8.77, -1.099, 19.905], [1.822, 2.76, 23.773], [8.829, 8.016, 23.765], [5.423, 4.156, 19.798], [0.169, 3.231, 16.398], [1.824, 6.641, 22.296], [10.369, 4.412, 18.08], [0.114, -0.65, 18.11], [5.31, -1.031, 20.033], [5.323, -0.044, 23.827], [5.324, 1.395, 22.299], [5.328, 6.641, 22.298], [1.819, 5.202, 23.826], [7.076, 8.053, 21.816], [10.57, 4.056, 23.402], [7.076, 8.408, 19.668], [1.875, 1.632, 20.138], [1.826, 1.394, 22.297], [3.572, 4.055, 23.404], [8.822, 4.269, 20.04], [8.823, -0.044, 23.826], [7.076, 2.801, 21.818], [10.494, 8.457, 19.677], [6.677, 1.923, 18.0], [3.62, 3.388, 16.225], [0.878, 5.373, 12.76], [1.858, -1.077, 19.844], [1.626, 5.628, 14.602], [9.629, 8.365, 12.063], [3.317, 8.501, 16.311], [5.553, 5.926, 11.172], [6.833, 3.248, 16.244], [8.844, 2.375, 16.255], [1.096, 0.041, 14.718], [6.851, -0.76, 18.04], [8.742, 0.398, 17.666], [2.174, -0.3, 16.337], [3.407, 4.642, 14.331], [5.162, 2.294, 15.636], [4.586, 5.226, 12.786], [5.546, 9.783, 13.692], [5.296, 4.71, 16.504], [4.903, 8.912, 15.332], [10.54, 6.935, 18.263]]}, "run_times": ["melt and quench of 2 cells with the learned potential PET-MAD, 64 runs (164 atoms): 2,432 to 6,068 s each on 4 vCPUs (AMD EPYC, Intel Xeon).", "r²SCAN relaxation, 117 runs (164 atoms): 139 to 2,108 s each on 16 vCPUs (AMD EPYC, Intel Xeon).", "HSE06 single point, 2 runs (164 atoms): 415 to 482 s each on 16 vCPUs (AMD EPYC)."]}